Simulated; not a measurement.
{"formula": "Fe4PtAl5", "space_group": "P4/mmm", "property": "orbital make-up of the electronic states", "method": {"name": "r²SCAN, with Löwdin's projections of the states", "program": "our DFT code", "known_error": "In our tests on 61 crystals, our DFT code and VASP agreed within 0.05 eV on a centre and 1 point on a share nine times in ten, but another choice of orbitals often changes a share by 10 to 60% of itself, and typically moves a centre by 0.1 eV, or by 0.3 for an early metal's d and 0.7 for a metal's p."}, "notes": ["Our DFT code projects the states on free atoms' orbitals, made orthogonal by Löwdin's method, and our own script averages over energy, so counts and shares are approximate.", "A shell's centre is the mean energy of the middle 80% of its filled states, over all its element's atoms, and its marks are the means around their 10% and 90% points. Its count includes its share of the bonds, so a formally empty shell has one too.", "Energies are from the Fermi level, and states are counted down to −12 eV, or −17 for Al 3p. A shell may have gaps between its marks, so its centre is a mean and needn't be a level. Weight in a distant band can pull a mark far out, and the centre too.", "Densities of states are of both spins, and are converged to about 5%, except beside narrow peaks and in dips. Those at the Fermi level are averaged over about 0.1 eV, so beside a steep edge they take in its tail.", "The rest of the states lies in shells that aren't named, such as most elements' outer s, or in no orbital, as between the atoms. Most metals' empty p shells aren't projected on, so their neighbours' counts and shares take in part of that weight.", "These states are calculated without spin–orbit coupling, which would split Pt 5d.", "The remaining notes are on the crystal's structure and ground state.", "r²SCAN puts the magnetic metals Cr, Fe and Co too low in energy beside many of their compounds, so one that has been made can seem unstable, most of all where that element is among its competing phases.", "r²SCAN can give a metal moments that are too large, or that the real one lacks, and can choose the wrong order."], "structure": {"cell": {"a": 2.988, "c": 14.219}, "sites": [["Fe", "2g", 0, 0, 0.2097], ["Fe", "2g", 0, 0, 0.4059], ["Pt", "1a", 0, 0, 0], ["Al", "1d", 0.5, 0.5, 0.5], ["Al", "2h", 0.5, 0.5, 0.1126], ["Al", "2h", 0.5, 0.5, 0.3035]], "relaxed_in": "r²SCAN", "starting_structure": "a calculated one from the Alexandria database"}, "values": {"filled_shells": {"Fe 3d": {"electrons_per_atom": 7.0, "centre_eV": -2.21, "lower_mark_eV": -4.3, "upper_mark_eV": -0.6}, "Pt 5d": {"electrons_per_atom": 9.1, "centre_eV": -4.43, "lower_mark_eV": -6.7, "upper_mark_eV": -2.0}, "Al 3p": {"electrons_per_atom": 2.4, "centre_eV": -4.31, "lower_mark_eV": -8.3, "upper_mark_eV": -1.2}}, "states_at_the_fermi_level_per_eV_per_atom": 0.46, "mean_states_per_eV_per_atom_in_ranges_from_the_fermi_level": {"−1.5 to 0 eV": 0.8, "−0.3 to 0 eV": 0.48, "0 to 0.3 eV": 0.46, "0 to 1.5 eV": 0.52}, "shares_at_the_fermi_level_percent": {"Fe 3d": 70, "Al 3p": 14, "Pt 5d": 5, "the rest": 10}, "states_at_the_fermi_level_per_eV_per_atom_of_its_element": {"Fe 3d": 0.8, "Pt 5d": 0.25, "Al 3p": 0.13}}, "ground_state": {"method": "r²SCAN", "program": "our DFT code", "energy_above_hull_meV_per_atom": 91, "magnetic_order": "antiferromagnetic"}, "notes_on_the_results": {"notes": ["Within 1.5 eV of the Fermi level the density of states, per eV and atom and averaged over about 0.1 eV, is highest (1.24) at −1.10 eV. It stays above half of that from −2.53 to −0.43 eV, which reaches beyond those 1.5 eV. Within 1.5 eV of the Fermi level it is lowest (0.41) at +1.05 eV."]}, "run_times": {"this_property": ["Our DFT code, r²SCAN single point with density of states (20 atoms, 243 k-points, 1,280-point k-mesh for the density of states, spin-polarised): 44 s on 16 vCPUs (AMD EPYC)."]}}